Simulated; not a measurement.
{"formula": "Zr2Cu2Si2AsP", "space_group": "P4mm", "property": "electric field gradients and quadrupole couplings", "method": {"name": "r²SCAN", "program": "dft", "known_error": "In our tests on 74 crystals, 83 quadrupole couplings of various elements lay typically 10% from the measured ones, and within 25% four times in five, though small ones can be far off."}, "notes": ["The gradients are for atoms at rest. Vzz is the tensor's principal value of largest size. A coupling is the size of eQVzz/h, for the isotope's tabulated quadrupole moment Q (Stone, IAEA, INDC(NDS)-0833, 2021). A site's number counts its element's sites in the structure's order."], "caution": "Some of these results are doubtful; see the notes after them.", "structure": {"cell": {"a": 3.614, "c": 9.618}, "sites": [["Zr", "1a", 0, 0, 0], ["Zr", "1b", 0.5, 0.5, 0.4495], ["Cu", "2c", 0.5, 0, 0.7365], ["Si", "2c", 0.5, 0, 0.2252], ["As", "1a", 0, 0, 0.555], ["P", "1b", 0.5, 0.5, 0.8995]], "relaxed_in": "r²SCAN", "starting_structure": "a calculated one from the Open Quantum Materials Database"}, "values": {"sites": {"Zr1": {"Vzz_1e21_V_per_m2": 1.33, "asymmetry": 0.0, "isotope": "91Zr", "quadrupole_coupling_size_MHz": 5.64, "highest_NQR_line_MHz": 1.69}, "Zr2": {"Vzz_1e21_V_per_m2": 2.62, "asymmetry": 0.0, "isotope": "91Zr", "quadrupole_coupling_size_MHz": 11.1, "highest_NQR_line_MHz": 3.34}, "Cu": {"Vzz_1e21_V_per_m2": 1.54, "asymmetry": 0.69, "Vzz_axis": "along c", "isotope": "63Cu", "quadrupole_coupling_size_MHz": 8.17, "highest_NQR_line_MHz": 4.4}, "Si": {"Vzz_1e21_V_per_m2": -5.24, "asymmetry": 0.01}, "As": {"Vzz_1e21_V_per_m2": 11.7, "asymmetry": 0.0, "isotope": "75As", "quadrupole_coupling_size_MHz": 87.9, "highest_NQR_line_MHz": 43.9}, "P": {"Vzz_1e21_V_per_m2": 3.18, "asymmetry": 0.0}}}, "ground_state": {"method": "r²SCAN", "program": "dft", "energy_above_hull_meV_per_atom": 45, "magnetic_order": "none"}, "notes_on_the_results": {"notes": ["By Löwdin's projections, Cu's d orbitals hold 9.74 electrons, and dxy + dx²−y² − (dxz + dyz)/2 − dz² is +0.03, with z along the axis of Vzz. These counts move charge from anions to cations, so they compare only between sites with like neighbours, and to about 0.03 electron. A positive imbalance makes Vzz more positive, but uneven p orbitals, which aren't counted, often outweigh it.", "At Zr1, Zr2, Si, As and P, a coarser mesh of k-points may change the gradient by up to a quarter, or by 0.04 × 10²¹ V/m² where it is small."]}, "run_times": {"this_property": ["r²SCAN single point with electric field gradients (8 atoms, 3,072 k-points): 21 s on 16 vCPUs (AMD EPYC).", "r²SCAN single point with electric field gradients (8 atoms, 1,568 k-points): 43 s on 4 vCPUs (AMD EPYC).", "r²SCAN single point (8 atoms, 726 k-points): 33 s on 4 vCPUs (AMD EPYC).", "Together these used 11 vCPU-minutes."]}}